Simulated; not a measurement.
{"formula": "Ca2SnS3", "space_group": "P-3m1", "property": "large polarons", "method": {"name": "r²SCAN, by Fröhlich's model and Feynman's solution of it, from the band masses, the Born charges and the vibrations at Γ", "program": "dft", "known_error": "In our tests on six simple semiconductors and halides, the electrons' coupling lay within 20% of the value that follows from measurements in five (listed by Devreese, arXiv:cond-mat/0004497) and was half of it in CuCl (whose measured phonon we took from memory), and holes, edges of d or f bands and compounds of Pb, Bi or Po weren't tested."}, "notes": ["Spin–orbit coupling is left out. Where an edge is made of the levels of Sn, other than s levels, it can change that carrier's mass severalfold, and the other values change with the mass.", "Masses are in electron masses, at the polar phonons' energy from each band edge, and α is the Fröhlich coupling. The model leaves out short-range forces, which can trap a carrier whatever its α.", "The remaining notes are on the crystal's structure and ground state.", "The gap in r²SCAN is typically 20 to 30% too narrow, by our tests."], "values": {"electron_frohlich_coupling": 1.87, "electron_polaron_binding_meV": 53, "electron_polaron_mass_m_e": 0.55, "hole_frohlich_coupling": 2.12, "hole_polaron_binding_meV": 60, "hole_polaron_mass_m_e": 0.73, "mean_longitudinal_polar_phonon_meV": 27}, "structure": {"cell": {"a": 4.057, "c": 10.046}, "sites": [["Ca", "2d", "1/3", "2/3", 0.3372], ["Sn", "1a", 0, 0, 0], ["S", "1b", 0, 0, 0.5], ["S", "2d", "1/3", "2/3", 0.8244]], "relaxed_in": "r²SCAN", "starting_structure": "a calculated one from the Open Quantum Materials Database"}, "ground_state": {"method": "r²SCAN", "program": "dft", "energy_above_hull_meV_per_atom": 63, "magnetic_order": "none"}, "notes_on_the_results": {"notes": ["ε∞ is 6.48 and ε₀ is 41.4, and 1/ε∞ − 1/ε₀, as a mean over directions, is 0.128. The longitudinal polar modes that screen most lie between 9 and 41 meV. One mean stands for them only roughly.", "Electrons, at A: the conductivity mass is 0.37, and α uses ⟨√m⟩² = 0.40. Summed over the polar modes, α is 1.87, and with a mean phonon of 28 meV the length √(ħ/2mω) is 18.5 Å. The polaron is bound by 53.2 meV, and its mass is 0.55. With the band's anisotropy, the coupling is taken to add to the polaron's mass as α = 2.11 would in a round band. By direction and band, the masses run from about 0.28 to 1.1 or more, so one mass stands for them only roughly. Another valley at M, 0.08 eV further from the gap, is left out.", "Holes, at A: the conductivity mass is 0.47, and α uses ⟨√m⟩² = 0.50. Summed over the polar modes, α is 2.12, and with a mean phonon of 27 meV the length √(ħ/2mω) is 16.8 Å. The polaron is bound by 59.5 meV, and its mass is 0.73.", "The remaining notes are on the crystal's structure and ground state.", "Another structure of this formula, one from Alexandria in space group Immm, lies 9 meV per atom below the crystal."]}, "run_times": {"this_property": ["r²SCAN DFPT Γ-point phonons, permittivity and Born charges with their ground state (6 atoms, 144 k-points, further k-points of its own for the field's response): 14 s on 16 vCPUs (Intel Xeon).", "r²SCAN DFPT Γ-point phonons with their ground state (6 atoms, 540 k-points): 17 s on 16 vCPUs (AMD EPYC).", "r²SCAN single point with band energies, 4 runs (6 atoms, 72 k-points): from 5 s (bands at 7 k-points) to 8 s (bands at 56 k-points) on 4 vCPUs (Intel Xeon), summing to 24 s.", "Together these used 9.9 vCPU-minutes."]}}